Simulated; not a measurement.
{"compound": "Ti2(iPr-amd)2Cl6", "formula": "C16H34Cl6N4Ti2", "g_per_mol": 590.9, "ligands_with_charges_guessed_from_their_bond_lengths": {"iPr-amd": "CC(C)N=C(C)[N-]C(C)C, bound by 2 N", "Cl": "[Cl-], bound 4 by 1 Cl, 2 by 1 Cl to 2 metal atoms"}, "crystal": "The start is a measured structure (at 293 K, Liguori et al., 2003, doi:10.1021/ma034249n; COD 1507237). As it's used here, it's in P2_1/c and is made of molecules, with 2 C16H34Cl6N4Ti2 in a primitive cell.", "method": "Plane-wave PAW DFT in VASP 6.6.1, at 520 eV, without spin–orbit coupling. rev-vdW-DF2 relaxed the crystal, with its cell and in its starting symmetry unless a mode at Γ proved clearly unstable, and the free molecule. r²SCAN-D4, r²SCAN+rVV10 and, in all but the dearest crystals, PBE0-D4 are single points on those structures. The compound is taken to stay this crystal and to evaporate whole: melting, other crystal forms, the loss of a ligand and decomposition weren't calculated, so a value doesn't show that it can be sublimed. Each molecule is in a cube that keeps it over 9 Å from its images, with a dipole correction. The crystal's k-mesh is 2×2×2 for its energies, in a primitive cell of 10.8×10.6×11.5 Å, and repeats over at least 10.5 Å for its relaxation. PBE0's exact exchange is cut off at 7 Å in both phases. No other size of molecule was tried in the vapour. Every method shares rev-vdW-DF2's harmonic vibrations. The crystal has no thermal expansion or disorder, which overstates the entropy of sublimation and the pressure. The gas is ideal, with one conformer and any mirror image. Above its melting point the real pressure is the liquid's, which is lower. The vibrations come from finite differences, of 0.007 Å in the gas and 0.007 Å in the crystal, in a cell of 124 atoms at one k-point, with Phonopy and no dipole–dipole correction. Imaginary modes count as real, and none as under 8 cm⁻¹. By our own approximation, each group that can turn has a weak further spring, so that its entropy tends to a free rotor's and doesn't grow without limit.", "known_errors": ["In a check against measurements, rev-vdW-DF2 met our marks for enthalpies and temperatures, but missed our mark for changes between like compounds. They're mostly halides, carbonyls, cyclopentadienyls and β-diketonates, with no amide or alkoxide. Some vibrations, single points and gases' shapes were redone after its first scores.", "On 69 measured crystals the enthalpy's mean error was 13% in rev-vdW-DF2, 13% in r²SCAN-D4, 19% in r²SCAN+rVV10 and 11% in PBE0-D4, with biases of +8%, +3%, +17% and +3%. Part of that is the measurements', as two of one compound differ by 13% on average, in the 39 that have several. In rev-vdW-DF2 the change between 92 like pairs was off by 14 kJ/mol (81% of its mean size), with the right sign in 40 of the 53 changes of 10 kJ/mol or more.", "On 29, the kelvins at which a measured pressure is reached were off by 8%, 12%, 8% and 12%, in that order of methods, and the pressures by a mean 1.0, 1.6, 1.0 and 1.7 powers of ten. For the 16 metal-organics, hypothetical packings included, log10 of the calculated pressure over the measured one averaged +1.2, +1.9, +0.1 and +2.4, and 9 M(acac)3's entropies of sublimation were 12 to 20% too high, which r²SCAN+rVV10's high enthalpies offset.", "Hypothetical packings were off by 24% in 25 enthalpies and 15% in 6 temperatures, in rev-vdW-DF2. The worst temperature, ZrBr4's, was off by -44%.", "A second DFT program, our DFT code, repeated 44 early crystals' static energies on the same structures. It differed by a mean 1.5% in r²SCAN+rVV10, but was always lower in rev-vdW-DF2: by 4 to 7% for compounds with carbon, and by up to 18% for halides.", "In small crystals, 680 eV (six tested) or finer grids (five) moved the static energies by 0.6% at most. Another 3 Å on the least vacuum and the mesh's least repeat (eleven) moved them by up to 0.3%, or 2% in SbI3. A larger cell for the vibrations moved six crystals' entropies by up to 1.6%, and their lowest optical modes by up to 7%, but in 39 whose first cell had forces of over 0.04 eV/Å it moved the entropy by up to 6%, and in 17 of those a low mode by 10 to 58%. ", "For a random 30 early molecules of over 35 atoms, a longer search of the gas's shapes, from another seed, gained at most 0.6 kJ/mol (0.3% of the static energy). "], "spin": {"net_unpaired_electrons": "0", "about": "The lowest that was found in r²SCAN, for the molecule in its starting shape. It's held in both phases, with the crystal's molecules parallel. The others may differ in a metal's own spin, and so needn't be a ladder of couplings. The monomer's spin was chosen separately.", "others_in_kJ_per_mol_above_it": {"2": 201, "4": 417, "6": 786}}, "sublimation": [{"change": "Ti2(iPr-amd)2Cl6, crystal → Ti2(iPr-amd)2Cl6, gas", "static_energy_kJ_per_mol": {"rev-vdW-DF2": 190.4, "r²SCAN-D4": 163.7, "r²SCAN+rVV10": 191.8, "PBE0-D4": 161.0, "range": "30.8 kJ/mol, 17% of their mean size"}, "enthalpy_at_298_K_kJ_per_mol": {"rev-vdW-DF2": 187.4, "r²SCAN-D4": 160.6, "r²SCAN+rVV10": 188.8, "PBE0-D4": 157.9, "range": "30.9 kJ/mol, 18% of their mean size"}, "entropy_at_298_K_and_1_bar_J_per_mol_K": 250, "zero_point_change_kJ_per_mol": -2.1}, {"change": "1/2 Ti2(iPr-amd)2Cl6, crystal → TiC8Cl3H17N2 (the monomer), gas", "static_energy_kJ_per_mol": {"rev-vdW-DF2": 121.5, "r²SCAN-D4": 107.8, "r²SCAN+rVV10": 125.9, "PBE0-D4": 104.3, "range": "21.6 kJ/mol, 19% of their mean size"}, "enthalpy_at_298_K_kJ_per_mol": {"rev-vdW-DF2": 117.4, "r²SCAN-D4": 103.7, "r²SCAN+rVV10": 121.8, "PBE0-D4": 100.2, "range": "21.6 kJ/mol, 19% of their mean size"}, "entropy_at_298_K_and_1_bar_J_per_mol_K": 243, "zero_point_change_kJ_per_mol": -3.2}], "vapour_pressure_over_the_crystal": {"°C": [25, 75, 125, 175], "log10_Pa": {"r²SCAN-D4": [-0.5, 2.1, 4.1, 5.6], "r²SCAN+rVV10": [-3.6, -0.6, 1.7, 3.5], "PBE0-D4": [0.2, 2.7, 4.5, 6.0]}, "K_at_which_it_is_133_Pa_(1_Torr)": {"rev-vdW-DF2": 394, "r²SCAN-D4": 348, "r²SCAN+rVV10": 409, "PBE0-D4": 336, "range": "73 K, 20% of their mean size"}, "share_of_the_molecules_there": {"Ti2(iPr-amd)2Cl6": {"rev-vdW-DF2": 1.3e-09, "r²SCAN-D4": 6.6e-09, "r²SCAN+rVV10": 6.6e-09, "PBE0-D4": 2.5e-09}, "TiC8Cl3H17N2 (the monomer)": {"rev-vdW-DF2": 1.0, "r²SCAN-D4": 1.0, "r²SCAN+rVV10": 1.0, "PBE0-D4": 1.0}}}, "parts_of_the_first_static_energy_kJ_per_mol": {"parting_the_rigid_molecules_in_rev-vdW-DF2": 199.9, "their_relaxing_in_the_gas_in_rev-vdW-DF2": -9.4, "the_D4_term_of_r²SCAN-D4": 95.5, "the_D4_term_of_PBE0-D4": 156.5}, "in_rev-vdW-DF2": {"mean_bonds_Å": {"measured": {"Ti–Cl": 2.375, "Ti–N": 2.019}, "relaxed_crystal": {"Ti–Cl": 2.386, "Ti–N": 2.043}, "gas": {"Ti–Cl": 2.374, "Ti–N": 2.064}}, "crystal": {"density_g_per_cm3": 1.506, "short_contacts_between_molecules_Å": {"Cl···H": 2.57, "H···H": 2.23, "C···H": 2.84}, "lowest_optical_modes_at_Γ_cm-1": "16 22 29 34 35 37 40 45 45 45 48 50", "space_group": "P2_1/c", "hall_symbol": "-P 2ybc", "cell_Å_and_degrees": [10.786, 10.563, 14.997, 90.0, 130.284, 90.0], "fractional_sites": "Ti 0.0598 0.3600 0.9482; Cl 0.3282 0.4095 0.0713; Cl 0.0871 0.1505 0.9885; Cl 0.9995 0.5990 0.9227; N 0.0498 0.3676 0.8098; N 0.8281 0.3464 0.7863; C 0.2245 0.5148 0.8059; C 0.2859 0.2794 0.8397; C 0.6417 0.2680 0.8144; C 0.5526 0.4402 0.6660; C 0.7895 0.3484 0.6014; C 0.1533 0.3812 0.7789; C 0.6570 0.3213 0.7273; C 0.8865 0.3540 0.7307; H 0.1268 0.5860 0.7593; H 0.2950 0.5236 0.7765; H 0.3057 0.5341 0.9005; H 0.3724 0.2939 0.9350; H 0.3526 0.2843 0.8072; H 0.2325 0.1842 0.8209; H 0.7187 0.1834 0.8585; H 0.5148 0.2405 0.7674; H 0.6773 0.3392 0.8808; H 0.5934 0.5159 0.7302; H 0.4246 0.4179 0.6213; H 0.5599 0.4760 0.6005; H 0.6618 0.3250 0.5549; H 0.8407 0.2773 0.5795; H 0.7953 0.4408 0.5698; H 0.0760 0.3663 0.6837; H 0.6137 0.2475 0.6603"}, "gas": {"Ti2(iPr-amd)2Cl6": {"search": "The learned potential OrbMol-v2 relaxed 40 shaken starts, with any groups turned, and no other isomer tried. DFT relaxed the shape that it has in the crystal's start, and the potential's lowest. They ended within 0.3 kJ/mol.", "ligand_atoms_at_bonding_distance": "Ti has 4 Cl and 2 N (×2)", "dipole_D": 0.0, "symmetry_within_0.3_Å": {"symmetry_number": 1}, "lowest_modes_cm-1": "19 33 41 42 49 53 62 64 70 77 80 81", "structure_Å": "Ti -0.975 0.279 1.656; Ti 0.975 -0.279 -1.656; Cl -3.030 0.242 0.710; Cl -1.461 -0.977 3.446; Cl 3.030 -0.242 -0.710; Cl 1.461 0.977 -3.446; Cl -0.074 1.504 -0.458; Cl 0.074 -1.504 0.458; N -1.226 2.167 2.351; N 0.696 1.132 2.603; N 1.226 -2.167 -2.351; N -0.696 -1.132 -2.603; C -2.565 3.763 1.032; C -3.442 2.801 3.217; C 2.312 -0.672 3.066; C 3.096 1.667 2.527; C 2.565 -3.763 -1.032; C 3.442 -2.801 -3.217; C -2.312 0.672 -3.066; C -3.096 -1.667 -2.527; C 0.410 3.279 3.897; C -0.410 -3.279 -3.897; C -2.208 3.250 2.430; C 2.004 0.818 3.189; C 2.208 -3.250 -2.430; C -2.004 -0.818 -3.189; C -0.019 2.199 2.945; C 0.019 -2.199 -2.945; H -1.665 4.096 0.494; H -3.259 4.613 1.115; H -3.048 2.974 0.439; H -3.949 1.974 2.701; H -4.150 3.638 3.318; H -3.162 2.456 4.224; H 1.515 -1.281 3.518; H 3.257 -0.893 3.584; H 2.420 -0.961 2.012; H 3.141 1.445 1.451; H 4.076 1.438 2.973; H 2.906 2.745 2.647; H 1.665 -4.096 -0.494; H 3.259 -4.613 -1.115; H 3.048 -2.974 -0.439; H 3.162 -2.456 -4.224; H 3.949 -1.974 -2.701; H 4.150 -3.638 -3.318; H -2.420 0.961 -2.012; H -1.515 1.281 -3.518; H -3.257 0.893 -3.584; H -3.141 -1.445 -1.451; H -4.076 -1.438 -2.973; H -2.906 -2.745 -2.647; H 1.333 3.010 4.421; H -0.378 3.473 4.639; H 0.587 4.217 3.346; H 0.378 -3.473 -4.639; H -0.587 -4.217 -3.346; H -1.333 -3.010 -4.421; H -1.737 4.085 2.978; H 1.963 1.061 4.270; H 1.737 -4.085 -2.978; H -1.963 -1.061 -4.270"}, "TiC8Cl3H17N2 (the monomer)": {"search": "The learned potential OrbMol-v2 relaxed 40 shaken starts, with its groups turned and its ligands swung about the metal. DFT relaxed the shape that it has in the crystal's start, and the potential's lowest. They ended within 0.3 kJ/mol.", "net_unpaired_electrons": 0, "ligand_atoms_at_bonding_distance": "Ti has 3 Cl and 2 N", "dipole_D": 6.84, "symmetry_within_0.3_Å": {"symmetry_number": 1, "is_chiral": true}, "lowest_modes_cm-1": "16 39 55 68 81 97 109 122 131 136 145 151", "structure_Å": "Ti 0.266 -0.372 -0.570; Cl 2.344 0.121 -1.117; Cl -0.803 -0.257 -2.551; Cl -0.021 -2.565 -0.223; N -0.757 1.271 0.108; N 0.367 -0.012 1.485; C -1.009 3.125 -1.494; C -3.036 1.831 -0.667; C -0.178 -1.559 3.334; C 2.195 -1.292 2.485; C -0.957 1.853 2.547; C -1.637 2.356 -0.330; C 0.855 -0.600 2.731; C -0.447 1.035 1.396; H -0.012 3.500 -1.220; H -1.643 3.984 -1.762; H -0.906 2.480 -2.378; H -2.991 1.129 -1.511; H -3.699 2.666 -0.943; H -3.480 1.308 0.194; H -1.134 -1.048 3.528; H 0.191 -1.969 4.286; H -0.370 -2.394 2.644; H 2.074 -2.135 1.789; H 2.597 -1.680 3.432; H 2.925 -0.592 2.055; H -0.602 2.891 2.461; H -0.626 1.448 3.508; H -2.057 1.880 2.536; H -1.733 3.062 0.516; H 1.034 0.223 3.450"}}}, "run_times": ["r²SCAN single point on a molecule, to choose its spin, in VASP, 7 runs (31 to 62 atoms): 68 to 546 s each on 16 vCPUs (AMD EPYC, Intel Xeon).", "rev-vdW-DF2 relaxation of a crystal and its cell in VASP (124 atoms): 714 s on 16 vCPUs (AMD EPYC).", "rev-vdW-DF2 force constants of a crystal by finite differences in VASP, 2 runs (124 atoms): 2,404 to 3,271 s each on 16 vCPUs (AMD EPYC, Intel Xeon).", "phonons and free energies from the force constants, in Phonopy (124 atoms): 5 s on 4 vCPUs (AMD EPYC).", "single points on a crystal, up to r²SCAN+rVV10, in VASP (124 atoms): 928 s on 16 vCPUs (AMD EPYC).", "single points on a crystal, up to PBE0, in VASP (124 atoms): 4,585 s on 32 vCPUs (AMD EPYC).", "rev-vdW-DF2 single point on a molecule in its crystal's shape, in VASP (62 atoms): 236 s on 16 vCPUs (AMD EPYC).", "a search of a molecule's shapes, with the learned potential OrbMol-v2, 3 runs (31 to 62 atoms): 152 to 289 s each on 8 vCPUs (AMD EPYC).", "rev-vdW-DF2 relaxation of a molecule in VASP, 4 runs (31 to 62 atoms): 667 to 2,493 s each on 16 vCPUs (AMD EPYC, Intel Xeon).", "rev-vdW-DF2 force constants of a molecule by finite differences in VASP, 10 runs (31 to 62 atoms): 1,392 to 4,883 s each on 16 vCPUs (AMD EPYC, Intel Xeon).", "single points on a molecule, up to r²SCAN+rVV10, in VASP, 2 runs (31 to 62 atoms): 293 to 904 s each on 16 vCPUs (Intel Xeon).", "single points on a molecule, up to PBE0, in VASP, 2 runs (31 to 62 atoms): 121 to 1,493 s each on 16 vCPUs (AMD EPYC, Intel Xeon)."]}